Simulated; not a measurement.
{"film": "amorphous MgSiO₃", "gas": "HF", "bond": "Si–O", "reaction": "Si–O + HF → Si–F + H–O", "method": "Plane-wave PAW DFT in VASP 6.6.1, at Γ, in fixed periodic cells with one molecule and no spin. The learned potential PET-MAD, with D3(BJ), proposed paths from each bond's roomiest sides, chose the bonds that DFT repeats, and chose the optimiser's steps. r²SCAN+rVV10 converged every minimum and saddle on its own forces at 400 eV, and relaxed down both sides of each saddle. Vibrations, and the energies that an outcome or a doubt quotes, are also at those settings. The other energies are single points at those structures, at 600 eV and with harder PAW datasets for most non-metals, in r²SCAN+rVV10, r²SCAN, rev-vdW-DF2 and PBE0-D3(BJ), of which the last three may prefer other structures. The top and the products were also tried as a triplet and with opposed spins, in r²SCAN+rVV10.", "cells": "The film is modelled by 5 periodic cells, with no surface, which were chosen from 8 for a low energy and a wide gap. They were quenched from the melt, with springs to keep hot anions from pairing: 5 by the learned potential NEP89, under 1 GPa, at a median of about 9 K/ps. The learned potential PET-MAD-S 1.6 then annealed each briefly and kept whichever of 210 or more local disturbances lowered it, and r²SCAN+rVV10 relaxed it to zero stress. This record uses 3 of them, with their atoms relaxed again in VASP.", "atoms_in_a_cell": {"Mg": 22, "O": 66, "Si": 22}, "check_against_measurements": "These reactions missed our check against the literature, which is thin, and covers only H₂O and H₂ at Si–O, Ge–O, Si–Si and Si–N. With zero-point energies, r²SCAN+rVV10's lowest energies of reaction were 0.5 to 1.6 eV under four measured enthalpies, in silica, a sodium silicate and amorphous silicon, with one sign right. That mean error of 1.1 eV, or 530% of their size, misses both our first mark of 35% and the looser 0.3 eV that replaced it. Looking afterwards, we found each measured value between our lowest and typical ones, so these quickly made cells' most strained bonds are probably weaker than those that such measurements see. Only two of three measured orders were right, as H₂ came out harder to free from silicon than from its nitride. Two barriers met their mark of 25% on average, which says little: H₂'s release from silicon was 36% too high, and SiO₂'s typical barrier for H₂O matched a value that a model only extrapolates from the growth of cracks.", "known_errors": "In 14 such reactions of small molecules, all four functionals put the top too low against CCSD(T), by 0.16 to 0.23 eV on average (12 to 18%). So their agreement doesn't bound the error, and a rate may be 10³ to 10⁴ times too high at 25 °C, though tunnelling would raise the true one. Their energies of reaction were 0.03 to 0.05 eV off (4 to 8%). At 26 bonds in films, none of them a sulphide or selenide, our second DFT code agreed in r²SCAN+rVV10 to about 0.01 eV (1 to 2%). So did a 2×2×2 mesh, but for In₂O₃ and silicon's Si–Si, where it was 0.05 to 0.08 eV higher (3 to 13%). The search can miss the molecule's lowest pose near a bond, which leaves a barrier too low. The rest is by the learned potential. In a cell twice as wide, tops moved by 0.05 eV on average (3%) and products by 0.08 eV (13%), mostly down. The choice of random bonds leaves a typical value unsure by about 0.2 eV (11% of a top, and 27% of an energy of reaction), and a lowest value depends on these cells' few most strained bonds. The search is less sure in a film with a metal. In three of six such cases, twice the effort found a top or products 0.3 to 0.4 eV lower (about half the lowest values' mean size). It moved medians by up to 0.4 eV (45% of their mean size) for H₂O, and by up to 1.9 eV (160%) for HBr in Al₂O₃, so a large molecule's typical values in a dense film mean little.", "definitions": "The molecule H–Y splits across one of the film's bonds M–X, to give M–Y and X–H. Here M is Si, X is O, and Y is the molecule's F. In a silicate X may have no second Si, so that the reaction there cuts no bridge between two Si. Energies over the free gas include the strain of making room in a cell of fixed volume, which a surface would spare, and which can outweigh the bonds' own energies in a dense film or for a large molecule. The molecule reacts alone, inside the film. A second molecule, a surface, a charge or a radical can lower the barrier greatly. Other reactions, as where H goes to an atom that isn't bonded to M, weren't searched, and may be easier or end lower. These products too may lie lower once they have moved further apart. The top is the path's highest saddle, and the barrier counts from the lowest minimum found before it, which is usually the intact molecule near the bond or bound to M. Its way through the film to that minimum isn't included, and may be the slower step. The potential also proposed other forms of the molecule and of the products near the path's two ends, and the ways between those and the path weren't followed. The energy of reaction is that of the products' lowest form found. Where the film relaxed lower once the gas was taken away, energies count from that. Rates are for one bond, by harmonic transition-state theory, with no tunnelling or back reaction. Only the molecule, M, X and X's own H vibrate, none more softly than 60 cm⁻¹. A prefactor goes with the barrier as given, and so holds the zero-point term. The rate at 1 bar is the rate once there times the chance that a molecule is there, in equilibrium with an ideal gas, and free energies have each gas at 1 bar. The film needn't last at these temperatures.", "search": "The cells have 264 such bonds. The potential searched 24 at random, and 24 more whose tops or products were their cell's lowest in a quicker look at the rest. At the random ones it found a saddle at 9, products that didn't last at 6, the molecule splitting at another bond first at 4, no path at 3 and the molecule falling apart once it was put there at 2. Those counts aren't DFT's.", "summary_eV": {"the lowest top over the free gas": {"r²SCAN+rVV10": -0.32, "r²SCAN": -0.15, "rev-vdW-DF2": -0.17, "PBE0-D3(BJ)": -0.18, "note": "Of the 7 bonds studied, the molecule splits at another bond first at 3. By the potential, the molecule splits at another bond first at 4 of 24 random bonds, so it may have easier ways to react. M and X stay bonded."}, "the barrier at the bond with the lowest top": {"r²SCAN+rVV10": 0.58, "r²SCAN": 0.57, "rev-vdW-DF2": 0.58, "PBE0-D3(BJ)": 0.54, "note": "Of the 7 bonds studied, the molecule splits at another bond first at 3. By the potential, the molecule splits at another bond first at 4 of 24 random bonds, so it may have easier ways to react. A rearrangement of the film's own is taken out of it. M and X stay bonded. "}, "the lowest energy of reaction": {"r²SCAN+rVV10": -1.26, "r²SCAN": -1.07, "rev-vdW-DF2": -1.2, "PBE0-D3(BJ)": -1.05}, "a typical top over the free gas": {"r²SCAN+rVV10": 1.32, "r²SCAN": 1.52, "rev-vdW-DF2": 1.43, "PBE0-D3(BJ)": 1.48, "note": "It's over 3 bonds. The potential found a path of this reaction's own at only 11 of 24 random bonds. M and X stay bonded at 1 of them. A doubt at one of them: The path's stretches weren't all joined by saddles' own descents, so it may have a further hump."}, "a typical barrier": {"r²SCAN+rVV10": 1.4, "r²SCAN": 1.41, "rev-vdW-DF2": 1.33, "PBE0-D3(BJ)": 1.42, "note": "It's over 3 bonds. The potential found a path of this reaction's own at only 11 of 24 random bonds. M and X stay bonded at 1 of them. A doubt at one of them: The path's stretches weren't all joined by saddles' own descents, so it may have a further hump."}, "a typical energy of reaction": {"r²SCAN+rVV10": -0.4, "r²SCAN": -0.21, "rev-vdW-DF2": -0.26, "PBE0-D3(BJ)": -0.23, "note": "It's over 3 bonds. The potential found a path of this reaction's own at only 11 of 24 random bonds. M and X stay bonded at 1 of them. "}}, "methods_agree_on": {"the sign of the lowest energy of reaction": true, "the sign of a typical energy of reaction": true, "the order of the bonds' tops": true, "the order of their energies of reaction": false}, "bonds": [{"cell": 1, "atoms_M_and_X": [93, 36], "chosen_for": "a low top", "outcome": "By DFT, the molecule splits at another bond first, so only these products are given, as DFT relaxed them from the potential's.", "over_the_free_gas_and_the_bare_film_eV": {"products": {"r²SCAN+rVV10": -1.09, "r²SCAN": -0.94, "rev-vdW-DF2": -0.74, "PBE0-D3(BJ)": -1.03}}, "r²SCAN+rVV10": {"zero-point_energies_to_add_eV": {"products": 0.11}, "bare_film": {"M's_neighbours_Å": "O 1.62, O 1.63, O 1.64, O 1.69", "X's_neighbours_Å": "Si 1.64, Mg 1.97, Mg 2.14", "angles_at_X_from_M_degrees": [125, 141], "distances_Å": {"M–X": 1.64}, "Bader_charges": {"M": 3.22, "X": -1.64}, "gap_at_Γ_eV": {"r²SCAN+rVV10": 4.46, "PBE0-D3(BJ)": 6.43}}, "products": {"distances_Å": {"M–X": 3.84, "M–Y": 1.67, "Y–H": 3.5, "X–H": 0.97}, "Bader_charges": {"M": 3.23, "X": -1.45, "Y": -0.88, "H": 0.61}, "Y's_neighbours_Å": "Si 1.67, Mg 2.04", "other_bonds_changed": {"made": {"Mg–O": 3, "Mg–F(Y)": 1, "Mg–O(X)": 1}, "parted": {"Mg–O(X)": 1, "Mg–O": 1}}, "gap_at_Γ_eV": {"r²SCAN+rVV10": 4.74, "PBE0-D3(BJ)": 6.69}}, "atoms_about_M_in_the_products_Å": "Si(M) 0.00 0.00 0.00; O -0.01 -1.48 -0.57; O 0.48 -0.04 1.52; O 0.93 1.01 -0.90; F(Y) -1.53 0.63 -0.16; Mg 0.83 -2.11 1.29; Si 1.55 0.58 -2.39; Mg -3.34 0.03 -0.87; O(X) -3.38 -1.80 -0.33; H(H) -3.17 -2.30 -1.14; O -4.51 0.77 0.56; O -3.62 -1.74 2.57; O -4.22 0.08 -2.58; O -3.45 -2.51 -3.06; Mg -4.65 -2.66 0.88; Si -4.45 -1.27 -3.46; O -3.67 -4.36 0.95; Mg -5.08 -3.84 -2.65", "rates": {"25 °C": {"free_energy_of_reaction_eV": -0.56}, "400 °C": {"free_energy_of_reaction_eV": 0.01}, "900 °C": {"free_energy_of_reaction_eV": 0.75}}}}, {"cell": 1, "atoms_M_and_X": [94, 48], "chosen_for": "a low top", "outcome": "By DFT, the molecule splits at another bond first, so only these products are given, as DFT relaxed them from the potential's.", "over_the_free_gas_and_the_bare_film_eV": {"products": {"r²SCAN+rVV10": -0.85, "r²SCAN": -0.69, "rev-vdW-DF2": -0.54, "PBE0-D3(BJ)": -0.74}}, "r²SCAN+rVV10": {"zero-point_energies_to_add_eV": {"products": 0.12}, "bare_film": {"M's_neighbours_Å": "O 1.61, O 1.63, O 1.64, O 1.65", "X's_neighbours_Å": "Si 1.65, Mg 2.04, Mg 2.11", "angles_at_X_from_M_degrees": [93, 113], "distances_Å": {"M–X": 1.65}, "Bader_charges": {"M": 3.22, "X": -1.64}, "gap_at_Γ_eV": {"r²SCAN+rVV10": 4.46, "PBE0-D3(BJ)": 6.43}}, "products": {"distances_Å": {"M–X": 3.06, "M–Y": 1.69, "Y–H": 3.29, "X–H": 0.98}, "Bader_charges": {"M": 3.23, "X": -1.47, "Y": -0.9, "H": 0.62}, "Y's_neighbours_Å": "Si 1.69, Mg 1.98", "other_bonds_changed": {"made": {"Mg–O": 1, "Mg–F(Y)": 1, "Mg–O(X)": 1}, "parted": {"Mg–O(X)": 1, "Mg–O": 2}}, "gap_at_Γ_eV": {"r²SCAN+rVV10": 4.52, "PBE0-D3(BJ)": 6.48}}, "atoms_about_M_in_the_products_Å": "Si(M) 0.00 0.00 0.00; O 0.41 1.23 0.91; O -1.55 -0.36 0.08; O 0.60 -0.07 -1.48; F(Y) 0.59 -1.45 0.66; O(X) 2.73 -0.28 1.36; Mg -0.76 -2.89 0.88; Mg 1.77 1.18 2.27; Mg 3.16 -1.07 -0.38; O -0.96 -3.03 -1.17; O -1.30 -1.98 2.72; H(H) 3.44 -0.50 2.00; O 1.11 -4.28 0.77; O 3.12 1.66 3.62; O 5.11 -1.46 -0.14; O 4.81 -0.36 2.96; Si 4.65 1.16 3.53; Mg 5.93 -1.29 1.72", "rates": {"25 °C": {"free_energy_of_reaction_eV": -0.31}, "400 °C": {"free_energy_of_reaction_eV": 0.28}, "900 °C": {"free_energy_of_reaction_eV": 1.03}}}}, {"cell": 1, "atoms_M_and_X": [105, 23], "chosen_for": "being typical", "outcome": "The path has 2 saddles. The barrier counts from another minimum of the molecule's, which lies 0.45 eV under the path's start. The molecule rests on another atom than M, and the barrier includes its move from there, where it may split more easily. With the rest of the film held, the reacting atoms have no unstable vibration at the top, so their softest stands in for it, and any rate is rougher.", "over_the_free_gas_and_the_bare_film_eV": {"before the top": {"r²SCAN+rVV10": -1.2, "r²SCAN": -1.03, "rev-vdW-DF2": -1.03, "PBE0-D3(BJ)": -1.07}, "top": {"r²SCAN+rVV10": 1.34, "r²SCAN": 1.53, "rev-vdW-DF2": 1.47, "PBE0-D3(BJ)": 1.49}, "products": {"r²SCAN+rVV10": -0.22, "r²SCAN": -0.03, "rev-vdW-DF2": -0.05, "PBE0-D3(BJ)": -0.04}}, "barrier_eV": {"r²SCAN+rVV10": 2.54, "r²SCAN": 2.55, "rev-vdW-DF2": 2.5, "PBE0-D3(BJ)": 2.56}, "r²SCAN+rVV10": {"zero-point_energies_to_add_eV": {"before the top": 0.05, "top": 0.12, "products": 0.1}, "each_step's_start,_saddle_and_end_over_the_path's_start,_at_the_search's_settings,_eV": [[0.0, 2.1, 1.62], [1.62, 1.82, 0.56]], "bare_film": {"M's_neighbours_Å": "O 1.59, O 1.62, O 1.65, O 1.66", "X's_neighbours_Å": "Si 1.62, Mg 1.96, Mg 2.08", "angles_at_X_from_M_degrees": [98, 130], "distances_Å": {"M–X": 1.62}, "Bader_charges": {"M": 3.22, "X": -1.63}, "gap_at_Γ_eV": {"r²SCAN+rVV10": 4.46, "PBE0-D3(BJ)": 6.43}}, "before the top": {"distances_Å": {"M–X": 1.61, "M–Y": 3.99, "Y–H": 1.16, "X–H": 3.78}, "Bader_charges": {"M": 3.23, "X": -1.62, "Y": -0.82, "H": 0.7}, "Y's_neighbours_Å": "H 1.16, Mg 1.98", "other_bonds_changed": {"made": {"Mg–F(Y)": 1}}, "gap_at_Γ_eV": {"r²SCAN+rVV10": 4.53, "PBE0-D3(BJ)": 6.5}}, "top": {"distances_Å": {"M–X": 1.87, "M–Y": 1.78, "Y–H": 1.84, "X–H": 0.98}, "Bader_charges": {"M": 3.24, "X": -1.45, "Y": -0.9, "H": 0.63}, "other_bonds_changed": {"parted": {"Mg–O": 1}}, "gap_at_Γ_eV": {"r²SCAN+rVV10": 4.62, "PBE0-D3(BJ)": 6.58}}, "products": {"distances_Å": {"M–X": 3.27, "M–Y": 1.62, "Y–H": 3.38, "X–H": 0.97}, "Bader_charges": {"M": 3.25, "X": -1.44, "Y": -0.88, "H": 0.61}, "Y's_neighbours_Å": "Si 1.62, Mg 1.99", "other_bonds_changed": {"made": {"Mg–F(Y)": 1}, "parted": {"Mg–O": 1}}, "gap_at_Γ_eV": {"r²SCAN+rVV10": 4.38, "PBE0-D3(BJ)": 6.35}}, "atoms_about_M_at_the_top_Å": "Si(M) 0.00 0.00 0.00; O -1.29 -0.45 0.84; O 1.34 -0.29 0.97; O 0.37 -1.11 -1.22; F(Y) -0.57 0.92 -1.41; O(X) 0.49 1.78 0.29; H(H) 0.43 2.22 -0.58; Si -0.37 -0.83 -2.66; Si 1.67 -1.61 1.88; Mg 2.46 1.62 0.58; Mg -0.99 3.06 0.98; O -1.88 -0.23 -2.92; O 0.27 0.20 -3.79; O -2.22 2.67 -1.88; Mg -1.18 2.03 -3.57; O 0.51 4.36 1.16", "rates": {"25 °C": {"log10_prefactor_per_s": 11.2, "log10_rate_once_there_per_s": -31.6, "log10_rate_at_1_bar_per_s": -31.6, "its_range_over_the_methods": [-32.0, -31.0], "free_energy_of_reaction_eV": 0.29}, "400 °C": {"log10_prefactor_per_s": 12.1, "log10_rate_once_there_per_s": -6.9, "log10_rate_at_1_bar_per_s": -7.0, "its_range_over_the_methods": [-7.5, -7.0], "free_energy_of_reaction_eV": 0.85}, "900 °C": {"log10_prefactor_per_s": 12.4, "log10_rate_once_there_per_s": 1.5, "log10_rate_at_1_bar_per_s": -1.3, "its_range_over_the_methods": [-2.1, -1.3], "free_energy_of_reaction_eV": 1.57}}}}, {"cell": 1, "atoms_M_and_X": [107, 27], "chosen_for": "being typical", "outcome": "The path has one saddle. The barrier counts from another minimum of the molecule's, which lies 0.61 eV under the path's start. The molecule rests on another atom than M, and the barrier includes its move from there, where it may split more easily. M and X stay bonded in the products.", "over_the_free_gas_and_the_bare_film_eV": {"before the top": {"r²SCAN+rVV10": -0.26, "r²SCAN": -0.07, "rev-vdW-DF2": -0.04, "PBE0-D3(BJ)": -0.1}, "top": {"r²SCAN+rVV10": 1.22, "r²SCAN": 1.4, "rev-vdW-DF2": 1.34, "PBE0-D3(BJ)": 1.35}, "products": {"r²SCAN+rVV10": 0.01, "r²SCAN": 0.21, "rev-vdW-DF2": 0.15, "PBE0-D3(BJ)": 0.17}}, "barrier_eV": {"r²SCAN+rVV10": 1.47, "r²SCAN": 1.48, "rev-vdW-DF2": 1.38, "PBE0-D3(BJ)": 1.45}, "r²SCAN+rVV10": {"zero-point_energies_to_add_eV": {"before the top": 0.07, "top": 0.09, "products": 0.12}, "top's_imaginary_wavenumber_with_the_rest_of_the_film_held_per_cm": 37, "bare_film": {"M's_neighbours_Å": "O 1.59, O 1.61, O 1.64, O 1.65", "X's_neighbours_Å": "Si 1.61, Si 1.69, Mg 2.23", "angles_at_X_from_M_degrees": [126, 130], "distances_Å": {"M–X": 1.61}, "Bader_charges": {"M": 3.24, "X": -1.65}, "gap_at_Γ_eV": {"r²SCAN+rVV10": 4.46, "PBE0-D3(BJ)": 6.43}}, "before the top": {"distances_Å": {"M–X": 1.61, "M–Y": 3.28, "Y–H": 1.2, "X–H": 3.31}, "Bader_charges": {"M": 3.25, "X": -1.65, "Y": -0.82, "H": 0.68}, "Y's_neighbours_Å": "H 1.20, Mg 2.05", "other_bonds_changed": {"made": {"Mg–F(Y)": 1}}, "gap_at_Γ_eV": {"r²SCAN+rVV10": 4.41, "PBE0-D3(BJ)": 6.37}}, "top": {"distances_Å": {"M–X": 1.64, "M–Y": 2.28, "Y–H": 1.99, "X–H": 0.98}, "Bader_charges": {"M": 3.23, "X": -1.47, "Y": -0.87, "H": 0.64}, "other_bonds_changed": {"made": {"Mg–O": 2, "Mg–F(Y)": 2, "O–Si": 1}}, "gap_at_Γ_eV": {"r²SCAN+rVV10": 4.54, "PBE0-D3(BJ)": 6.51}}, "products": {"distances_Å": {"M–X": 1.8, "M–Y": 1.67, "Y–H": 3.15, "X–H": 0.97}, "Bader_charges": {"M": 3.28, "X": -1.49, "Y": -0.87, "H": 0.65}, "Y's_neighbours_Å": "Si 1.67, Mg 2.03", "other_bonds_changed": {"made": {"Mg–O": 3, "Mg–F(Y)": 1, "O–Si": 1}, "parted": {"Mg–O(X)": 1}}, "gap_at_Γ_eV": {"r²SCAN+rVV10": 4.63, "PBE0-D3(BJ)": 6.59}}, "atoms_about_M_at_the_top_Å": "Si(M) 0.00 0.00 0.00; O 0.38 0.34 1.53; O(X) 1.52 -0.35 -0.50; O -1.54 -0.61 0.22; O -0.41 1.24 -1.05; H(H) 1.45 -0.28 -1.47; F(Y) -0.12 -1.46 -1.74; Mg -2.44 0.61 -1.49; O 0.26 -2.80 0.89; Si -2.61 -0.10 1.39; Si 0.59 2.06 -2.11; Mg 0.97 -2.99 -1.03; O 1.59 0.98 -2.79; O -2.09 -0.34 -3.11; O 3.00 -2.45 -0.46; Si 3.61 -1.23 -1.32; Mg -1.47 -2.26 -3.10; O 2.82 -1.23 -2.81; O 4.13 0.21 -0.88; O -0.79 -3.80 -2.04; Si 2.61 0.15 -3.74", "rates": {"25 °C": {"log10_prefactor_per_s": 12.3, "log10_rate_once_there_per_s": -12.6, "log10_rate_at_1_bar_per_s": -16.4, "its_range_over_the_methods": [-19.6, -16.4], "free_energy_of_reaction_eV": 0.56}, "400 °C": {"log10_prefactor_per_s": 12.9, "log10_rate_once_there_per_s": 1.8, "log10_rate_at_1_bar_per_s": -4.3, "its_range_over_the_methods": [-5.7, -4.3], "free_energy_of_reaction_eV": 1.14}, "900 °C": {"log10_prefactor_per_s": 13.1, "log10_rate_once_there_per_s": 6.8, "log10_rate_at_1_bar_per_s": -0.1, "its_range_over_the_methods": [-0.9, -0.1], "free_energy_of_reaction_eV": 1.9}}}, "doubts": ["Some of these results are doubtful; see the notes after them."], "notes_on_the_results": {"doubts": ["The path's stretches weren't all joined by saddles' own descents, so it may have a further hump."]}}, {"cell": 2, "atoms_M_and_X": [93, 83], "chosen_for": "being typical", "outcome": "The path has one saddle. With the rest of the film held, the reacting atoms have no unstable vibration at the top, so their softest stands in for it, and any rate is rougher.", "over_the_free_gas_and_the_bare_film_eV": {"before the top": {"r²SCAN+rVV10": 1.21, "r²SCAN": 1.41, "rev-vdW-DF2": 1.37, "PBE0-D3(BJ)": 1.37}, "top": {"r²SCAN+rVV10": 1.42, "r²SCAN": 1.61, "rev-vdW-DF2": 1.49, "PBE0-D3(BJ)": 1.6}, "products": {"r²SCAN+rVV10": -0.99, "r²SCAN": -0.81, "rev-vdW-DF2": -0.88, "PBE0-D3(BJ)": -0.82}}, "barrier_eV": {"r²SCAN+rVV10": 0.21, "r²SCAN": 0.21, "rev-vdW-DF2": 0.12, "PBE0-D3(BJ)": 0.24}, "r²SCAN+rVV10": {"zero-point_energies_to_add_eV": {"before the top": 0.08, "top": 0.03, "products": 0.11}, "bare_film": {"M's_neighbours_Å": "O 1.60, O 1.61, O 1.64, O 1.70", "X's_neighbours_Å": "Si 1.70, Si 1.72, Mg 2.03", "angles_at_X_from_M_degrees": [110, 111], "distances_Å": {"M–X": 1.7}, "Bader_charges": {"M": 3.22, "X": -1.67}, "gap_at_Γ_eV": {"r²SCAN+rVV10": 4.24, "PBE0-D3(BJ)": 6.18}}, "before the top": {"distances_Å": {"M–X": 1.78, "M–Y": 2.48, "Y–H": 0.99, "X–H": 1.47}, "Bader_charges": {"M": 3.21, "X": -1.63, "Y": -0.84, "H": 0.74}, "Y's_neighbours_Å": "H 0.99", "gap_at_Γ_eV": {"r²SCAN+rVV10": 4.28, "PBE0-D3(BJ)": 6.22}}, "top": {"distances_Å": {"M–X": 1.92, "M–Y": 2.27, "Y–H": 1.33, "X–H": 1.07}, "Bader_charges": {"M": 3.19, "X": -1.57, "Y": -0.84, "H": 0.68}, "other_bonds_changed": {"made": {"Mg–F(Y)": 1}}, "gap_at_Γ_eV": {"r²SCAN+rVV10": 4.28, "PBE0-D3(BJ)": 6.22}}, "products": {"distances_Å": {"M–X": 3.46, "M–Y": 1.78, "Y–H": 3.11, "X–H": 0.98}, "Bader_charges": {"M": 3.21, "X": -1.49, "Y": -0.91, "H": 0.65}, "Y's_neighbours_Å": "Si 1.78, Mg 2.11, Mg 2.12", "other_bonds_changed": {"made": {"Mg–O": 4, "Mg–F(Y)": 2}, "parted": {"Mg–O": 7}}, "gap_at_Γ_eV": {"r²SCAN+rVV10": 4.18, "PBE0-D3(BJ)": 6.11}}, "atoms_about_M_at_the_top_Å": "Si(M) 0.00 0.00 0.00; O -1.46 0.59 -0.24; O -0.08 -1.12 1.16; O 0.86 -0.41 -1.33; O(X) 0.83 1.71 0.29; H(H) 1.73 1.16 0.51; F(Y) 2.08 -0.05 0.90; O -0.84 1.57 2.25; Si 2.14 -1.44 -1.26; Mg -0.98 -0.35 2.73; Si 0.53 2.35 1.97; Mg 1.67 -2.19 1.61; O 1.80 -2.67 -0.33; Mg 0.82 2.74 -1.55; O -1.48 3.20 -0.89; O 3.59 -0.74 -0.91; O 1.84 2.02 2.71; O 2.73 2.38 -1.99; O 0.18 3.95 1.84; O 3.65 -1.61 1.76; Si 4.33 -0.57 0.70; O 4.45 0.95 1.25", "rates": {"25 °C": {"log10_prefactor_per_s": 13.5, "log10_rate_once_there_per_s": 10.0, "log10_rate_at_1_bar_per_s": -18.9, "its_range_over_the_methods": [-22.3, -18.9], "free_energy_of_reaction_eV": -0.46}, "400 °C": {"log10_prefactor_per_s": 13.2, "log10_rate_once_there_per_s": 11.7, "log10_rate_at_1_bar_per_s": -5.5, "its_range_over_the_methods": [-7.0, -5.5], "free_energy_of_reaction_eV": 0.11}, "900 °C": {"log10_prefactor_per_s": 13.1, "log10_rate_once_there_per_s": 12.2, "log10_rate_at_1_bar_per_s": -0.9, "its_range_over_the_methods": [-1.7, -0.9], "free_energy_of_reaction_eV": 0.84}}}}, {"cell": 2, "atoms_M_and_X": [97, 56], "chosen_for": "low products", "outcome": "By the potential, the molecule splits at another bond first, so only these products are given, as DFT relaxed them from the potential's.", "over_the_free_gas_and_the_bare_film_eV": {"products": {"r²SCAN+rVV10": -1.26, "r²SCAN": -1.07, "rev-vdW-DF2": -1.2, "PBE0-D3(BJ)": -1.05}}, "r²SCAN+rVV10": {"zero-point_energies_to_add_eV": {"products": 0.08}, "bare_film": {"M's_neighbours_Å": "O 1.56, O 1.62, O 1.67, O 1.70", "X's_neighbours_Å": "Si 1.62, Mg 1.91, Mg 2.13", "angles_at_X_from_M_degrees": [91, 170], "distances_Å": {"M–X": 1.62}, "Bader_charges": {"M": 3.21, "X": -1.64}, "gap_at_Γ_eV": {"r²SCAN+rVV10": 4.24, "PBE0-D3(BJ)": 6.18}}, "products": {"distances_Å": {"M–X": 3.44, "M–Y": 1.69, "Y–H": 3.05, "X–H": 0.96}, "Bader_charges": {"M": 3.21, "X": -1.42, "Y": -0.91, "H": 0.61}, "Y's_neighbours_Å": "Si 1.69, Mg 2.10, Mg 2.14", "other_bonds_changed": {"made": {"Mg–F(Y)": 2, "Mg–O(X)": 1}, "parted": {"Mg–O": 2, "Mg–O(X)": 1}}, "gap_at_Γ_eV": {"r²SCAN+rVV10": 4.45, "PBE0-D3(BJ)": 6.39}}, "atoms_about_M_in_the_products_Å": "Si(M) 0.00 0.00 0.00; O 0.49 1.32 -0.64; O 0.01 -0.47 1.55; O 0.27 -1.28 -1.04; F(Y) -1.69 0.00 -0.06; Mg -2.03 -1.06 1.72; Mg -0.89 -1.03 -2.77; O(X) -2.41 0.20 -2.44; O -2.43 0.53 2.67; Mg -3.64 -0.13 -0.92; H(H) -2.30 1.07 -2.85; O -3.62 -1.43 0.76; O -3.64 -2.11 -1.60; O -1.64 1.29 -5.25; O -3.74 -1.68 -4.17", "rates": {"25 °C": {"free_energy_of_reaction_eV": -0.77}, "400 °C": {"free_energy_of_reaction_eV": -0.22}, "900 °C": {"free_energy_of_reaction_eV": 0.46}}}}, {"cell": 2, "atoms_M_and_X": [101, 60], "chosen_for": "a low top", "outcome": "The path has 2 saddles. The barrier counts from another minimum of the molecule's, which lies 0.39 eV under the path's start. The molecule rests on another atom than M, and the barrier includes its move from there, where it may split more easily. By its atoms' positions, the film at the minimum before the top is in another of this cell's known forms, which with no gas lies 0.22 eV under this bond's reference, so that energy counts from that form. The steps' energies, and any difference from the path's start or end, don't allow for that. M and X stay bonded in the products.", "over_the_free_gas_and_the_bare_film_eV": {"before the top": {"r²SCAN+rVV10": -0.9, "r²SCAN": -0.72, "rev-vdW-DF2": -0.74, "PBE0-D3(BJ)": -0.72}, "top": {"r²SCAN+rVV10": -0.32, "r²SCAN": -0.15, "rev-vdW-DF2": -0.17, "PBE0-D3(BJ)": -0.18}, "products": {"r²SCAN+rVV10": -0.45, "r²SCAN": -0.28, "rev-vdW-DF2": -0.24, "PBE0-D3(BJ)": -0.32}}, "barrier_eV": {"r²SCAN+rVV10": 0.58, "r²SCAN": 0.57, "rev-vdW-DF2": 0.58, "PBE0-D3(BJ)": 0.54}, "r²SCAN+rVV10": {"zero-point_energies_to_add_eV": {"before the top": 0.04, "top": 0.09, "products": 0.13}, "top's_imaginary_wavenumber_with_the_rest_of_the_film_held_per_cm": 67, "each_step's_start,_saddle_and_end_over_the_path's_start,_at_the_search's_settings,_eV": [[0.0, 0.15, -0.27], [-0.27, 0.41, 0.29]], "film_relaxed_lower_by_eV": 0.09, "bare_film": {"M's_neighbours_Å": "O 1.59, O 1.59, O 1.66, O 1.69", "X's_neighbours_Å": "Si 1.59, Mg 1.98, Mg 2.26", "angles_at_X_from_M_degrees": [90, 135], "distances_Å": {"M–X": 1.59}, "Bader_charges": {"M": 3.21, "X": -1.63}, "gap_at_Γ_eV": {"r²SCAN+rVV10": 4.13, "PBE0-D3(BJ)": 6.06}}, "before the top": {"distances_Å": {"M–X": 1.63, "M–Y": 3.19, "Y–H": 1.08, "X–H": 1.36}, "Bader_charges": {"M": 3.21, "X": -1.58, "Y": -0.81, "H": 0.71}, "Y's_neighbours_Å": "H 1.08, Mg 2.08", "other_bonds_changed": {"made": {"Mg–O": 6, "Mg–F(Y)": 1}, "parted": {"Mg–O": 7}}, "gap_at_Γ_eV": {"r²SCAN+rVV10": 4.04, "PBE0-D3(BJ)": 5.96}}, "top": {"distances_Å": {"M–X": 1.68, "M–Y": 2.17, "Y–H": 1.58, "X–H": 1.0}, "Bader_charges": {"M": 3.22, "X": -1.53, "Y": -0.85, "H": 0.67}, "other_bonds_changed": {"made": {"Mg–F(Y)": 1, "Mg–O": 4}, "parted": {"Mg–O(X)": 1, "Mg–O": 3}}, "gap_at_Γ_eV": {"r²SCAN+rVV10": 4.21, "PBE0-D3(BJ)": 6.16}}, "products": {"distances_Å": {"M–X": 1.74, "M–Y": 1.8, "Y–H": 1.93, "X–H": 0.97}, "Bader_charges": {"M": 3.25, "X": -1.47, "Y": -0.88, "H": 0.63}, "Y's_neighbours_Å": "Si 1.80, Mg 1.98", "other_bonds_changed": {"made": {"Mg–F(Y)": 1, "Mg–O": 4, "Mg–O(X)": 1}, "parted": {"Mg–O": 4, "Mg–O(X)": 1}}, "gap_at_Γ_eV": {"r²SCAN+rVV10": 4.37, "PBE0-D3(BJ)": 6.32}}, "atoms_about_M_at_the_top_Å": "Si(M) 0.00 0.00 0.00; O 0.88 -0.82 1.04; O(X) 0.70 1.24 -0.90; O -1.22 -0.94 -0.69; O -0.77 1.11 1.02; H(H) 1.19 0.69 -1.57; F(Y) 1.28 -0.89 -1.52; Si -2.55 -0.24 -1.46; Mg 0.68 2.64 1.15; Mg -0.46 0.29 2.93; Mg 2.91 -1.05 -0.49; O 3.05 0.84 0.58; Mg 0.81 2.85 -2.09; O -0.23 3.70 -0.44; O 0.90 1.41 -3.54; O 0.41 -3.72 -1.22; O 3.00 -2.90 -1.01; O 3.01 2.84 -1.40", "rates": {"25 °C": {"log10_prefactor_per_s": 11.6, "log10_rate_once_there_per_s": 1.9, "log10_rate_at_1_bar_per_s": 1.9, "its_range_over_the_methods": [1.9, 2.5], "free_energy_of_reaction_eV": 0.11}, "400 °C": {"log10_prefactor_per_s": 12.3, "log10_rate_once_there_per_s": 8.0, "log10_rate_at_1_bar_per_s": 7.0, "its_range_over_the_methods": [5.7, 7.0], "free_energy_of_reaction_eV": 0.7}, "900 °C": {"log10_prefactor_per_s": 12.5, "log10_rate_once_there_per_s": 10.0, "log10_rate_at_1_bar_per_s": 6.3, "its_range_over_the_methods": [5.5, 6.3], "free_energy_of_reaction_eV": 1.47}}}}, {"cell": 2, "atoms_M_and_X": [110, 51], "chosen_for": "a low top", "no_result": "r²SCAN+rVV10 gave no result here. The molecule split at another bond first."}], "run_times": ["r²SCAN+rVV10 relaxation of the film alone, in VASP, 3 runs (110 atoms): 172 to 231 s each on 16 vCPUs (AMD EPYC).", "a search for the reaction's paths with the learned potential PET-MAD and D3(BJ), 3 runs (112 atoms): 8,621 to 13,305 s each on 8 vCPUs (AMD EPYC).", "r²SCAN+rVV10 search for the saddle and its two sides, in VASP, with the learned potential PET-MAD choosing the steps, 7 runs (112 atoms): 407 to 6,154 s each on 16 vCPUs (AMD EPYC, Intel Xeon).", "r²SCAN+rVV10 relaxation of the products, in VASP, with the learned potential PET-MAD choosing the steps, 8 runs (112 atoms): 133 to 891 s each on 16 vCPUs (AMD EPYC, Intel Xeon).", "single points in r²SCAN+rVV10, then rev-vdW-DF2, then r²SCAN, then PBE0-D3(BJ), in VASP, 20 runs (2 to 112 atoms): 238 to 1,474 s each on 16 vCPUs (AMD EPYC, Intel Xeon).", "r²SCAN+rVV10 vibrations of the reacting atoms, by finite differences, in VASP, 22 runs (110 to 112 atoms): 419 to 1,431 s each on 16 vCPUs (AMD EPYC, Intel Xeon).", "r²SCAN+rVV10 single points with no spin, opposed spins and as a triplet, in VASP, 11 runs (112 atoms): 469 to 1,671 s each on 16 vCPUs (AMD EPYC, Intel Xeon).", "r²SCAN+rVV10 relaxation of the film once the gas is taken out, in VASP, with the learned potential PET-MAD choosing the steps, 7 runs (110 atoms): 186 to 510 s each on 16 vCPUs (AMD EPYC).", "r²SCAN+rVV10 relaxation and vibrations of the free gas, in VASP (2 atoms): 341 s on 16 vCPUs (Intel Xeon)."]}